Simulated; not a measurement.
{"formula": "WO3", "space_group": "Pbcn", "property": "relaxed structure and ground state", "method": {"name": "PBE+U (U = 6.2 eV on W)", "program": "dft", "in_general": "The crystal is relaxed with density functional theory in a plane-wave PAW code, using PBE+U, with spin. That is PBE, a GGA functional, with Dudarev's U of 2.4 eV on V, 2.8 eV on Cr, 3.9 eV on Mn, 3.5 eV on Fe, 3.32 eV on Co, 6.2 eV on Ni, 4.38 eV on Mo and 6.2 eV on W. DFT starts from a learned potential's guess (PET-MAD or PET-OMat) where that lies near the starting structure, and from the starting structure too where the guess goes far. A few collinear magnetic orders are tried wherever a moment survives, and the relaxation keeps the starting symmetry unless such an order, or an order of the orbitals, lowers it. All this is at 0 K, for perfectly ordered crystals, without zero-point energy, spin–orbit coupling or long-range dispersion forces. Each U acts on the metal's d orbitals, made orthogonal to its neighbours' orbitals. The values are those that Wang et al. use (2021, Sci. Rep. 11, 15496), but we refitted V's, Cr's and Fe's to measured enthalpies, since theirs act on other orbitals and are too strong on these. With a U the d electrons can settle in several states. So where a magnetic ion's electrons have a choice of orbitals, or a magnet has little or no gap, the DFT code searches for the lowest state within the cell. Where its orbitals have less symmetry than the crystal, the atoms are free to follow.", "caveats": ["The reference energies of O₂, F₂, Cl₂ and each metal with a U, and most values of U, were fitted to measured formation enthalpies, which may have included this crystal's."]}, "values": {"volume_Å3_per_atom": 14.25, "density_g_per_cm3": 6.75, "formation_energy_eV_per_atom": -2.223, "band_gap_eV": 1.68, "least_direct_gap_eV": 1.68, "magnetic_order": "none"}, "structure": {"cell": {"a": 7.533, "b": 7.86, "c": 7.701}, "sites": [["W", "8d", 0.2488, 0.222, 0.0249], ["O", "8d", 0.0003, 0.2477, 0.9858], ["O", "8d", 0.2354, 0.2472, 0.2574], ["O", "8d", 0.2476, 0.4963, 0.0097]], "relaxed_in": "PBE+U (U = 6.2 eV on W)", "starting_structure": "a measured one from the Crystallography Open Database", "before_relaxation": {"space_group": "P2_1/c", "cell": {"a": 7.306, "b": 7.54, "c": 10.527, "beta": 133.06}, "sites": [["W", "4e", 0.0269, 0.0353, 0.2807], ["W", "4e", 0.4606, 0.5269, 0.7141], ["O", "4e", 0.0219, 0.2432, 0.7318], ["O", "4e", 0.2088, 0.016, 0.9944], ["O", "4e", 0.2219, 0.0383, 0.5046], ["O", "4e", 0.2813, 0.5364, 0.2839], ["O", "4e", 0.2919, 0.535, 0.7894], ["O", "4e", 0.4992, 0.7395, 0.2152]]}}, "measured": ["The calculation began from the structure of COD 2106382 (Loopstra and Rietveld, Acta Crystallographica B 25, 1420, 1969)."], "notes_on_the_results": {"notes": ["Relaxed WO₃: space group Pbcn, 32 atoms in the primitive cell, 14.25 Å³ per atom, 6.75 g/cm³", "The crystal began in space group P2_1/c with 32 atoms in the primitive cell, and ended within 0.03 Å of this higher symmetry.", "Neighbours: W has 6 O at 1.78 to 2.16 Å [WO₆ octahedron, uneven bonds, angles 80 to 100°]. O1 has 2 W at 1.91 Å (173° apart). O2 has 2 W at 1.80 and 2.08 Å (173° apart). O3 has 2 W at 1.78 and 2.16 Å (173° apart). The shortest W–W distance is 3.81 Å.", "DFT ends in this structure both from the starting structure and from a learned potential's guess.", "Formation energy: −2.223 eV per atom, from W's fitted energy and O₂'s fitted energy.", "Magnetism: no moments survive from a start with parallel spins.", "Occupations of the d shells' natural orbitals, out of 1 for each spin, with U = 6.2 eV on W: W, 0.38, 0.37, 0.35, 0.34, 0.32 in both spins.", "Band gap (PBE+U): 1.68 eV, direct, at Γ."]}, "run_times": {"this_calculation": ["The learned potential PET-MAD, first guess at the structure, which DFT may not use (32 atoms): 19 s on 4 vCPUs (Intel Xeon).", "PBE+U single point, 2 runs (32 atoms, spin-polarised): 55 s (3×3×3 k-mesh) and 56 s (24 k-points) on 4 vCPUs (Intel Xeon).", "PBE+U relaxation, 3 runs (32 atoms): from 20 s (3×3×3 k-mesh, 7 steps) to 36 s (3×3×3 k-mesh, 11 steps) on 16 vCPUs, summing to 82 s.", "PBE+U single point with band energies, 2 runs (32 atoms, 90 k-points): 22 s (bands at 25 k-points) and 35 s (bands at 64 k-points) on 16 vCPUs (AMD EPYC).", "Together these used 46 vCPU-minutes."]}}